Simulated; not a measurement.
{"formula": "Mg2Pd2Al", "space_group": "Immm", "property": "optical response and colour of a metal", "method": {"name": "r²SCAN", "program": "dft", "known_error": "In our tests on 21 metals, its reflectance near 633 nm missed the measured one by 4 percentage points in the median, but by 19 to 28 in copper, TiN and AuAl₂, and in an earlier test by 38 in VN."}, "notes": ["The spectrum is that of independent particles, without local fields or spin–orbit coupling. The free electrons' damping isn't calculated, but taken as 0.1 eV. The transitions between bands are smeared by 0.1 eV, and their lifetimes, which would smooth peaks and dips, are left out.", "The lowest plasmon is taken as the first energy at which ε₁ rises through zero with an ε₂ under 2, or under 5 if that zero is sharp. The strongest peak of energy loss can lie far higher. Over 8 eV ε₁ often grazes zero, so the plasmon can be many eV wide, and another zero could have counted. Its energy hasn't been tested against measurement."], "structure": {"cell": {"a": 4.031, "b": 5.543, "c": 7.746}, "sites": [["Mg", "4i", 0, 0, 0.3061], ["Pd", "4g", 0, 0.257, 0], ["Al", "2b", 0, 0.5, 0.5]], "relaxed_in": "r²SCAN", "starting_structure": "a calculated one from the Alexandria database"}, "values": {"unscreened_plasma_energy_of_free_electrons_eV": 6.7, "least_unscreened_plasma_energy_over_polarisations_eV": 4.82, "polarisation_of_plasmon_and_onset": "along a", "lowest_plasmon_eV": 9.94, "interband_onset_eV": null, "reflectance_percent": {"450 nm": 55, "550 nm": 58, "633 nm": 61, "650 nm": 63}, "permittivity_at_633_nm": {"ε1": -7.7, "ε2": 6.7}, "interband_ε2": {"0.5 eV": 99, "0.75 eV": 30, "1 eV": 14, "1.25 eV": 9.6, "1.5 eV": 8.1, "2 eV": 6.2, "3 eV": 10, "5 eV": 4.5}, "plasmonic_quality_−ε1/ε2_at_633_nm": 1.1, "colour_CIELAB": {"L*": 81, "a*": -1, "b*": 3, "C*": 4}, "sunlight_absorbed_by_an_opaque_piece_percent": 30, "daylight_through_a_10_nm_film_percent": 38, "width_of_hyperbolic_range_eV": 0.0, "absorption_of_a_small_sphere_in_water_um2_per_um3": {"400 to 700 nm": 23, "700 to 1350 nm": 5.5}, "mean_interband_ε2_from_800_to_2500_nm": 24}, "ground_state": {"method": "r²SCAN", "program": "dft", "energy_above_hull_meV_per_atom": 77, "magnetic_order": "none"}, "notes_on_the_results": {"notes": ["A reflectance is a flat surface's at normal incidence, and the colour is that of its mirror reflection in daylight. They and ε are means over polarisations. The film is free-standing, and the sunlight is AM1.5G. The sphere is far smaller than the wavelength, and a value for a range is a mean over photon energy.", "The crystal is so anisotropic that the film is calculated from the whole tensor of ε, and not from its mean. The film's value is the daylight that passes through flat grains which are much wider than the wavelength, averaged over all their orientations, for unpolarised light that falls face on. A single crystal 10 nm thick would pass 31 to 45%, depending on its orientation. A film whose grains are far smaller than its thickness would pass 39%, by Bruggeman's effective medium. We haven't tested either model of the grains against a measured film, and grains of a size between them can give a value outside both.", "The free electrons' plasma energy is 6.70 eV (8.4 along a, 4.8 along b and 6.4 along c). The plasmon is given for light polarised along a, where the crystal conducts best. With the transitions between bands, the lowest plasmon lies at 9.94 eV, where that polarisation's ε₁ rises through zero and ε₂, with the free electrons' part, is 1.5.", "Up to 8 eV, the mean ε₂ of the transitions between bands has local peaks of 107 at 0.4 eV and 11 at 3.1 eV. For light polarised along a, the ε₂ of the transitions between bands is already over 1 at 0.3 eV, the lowest energy that is looked at, so no onset is given. A clear window, in which it stays under 1 just above the plasmon, is looked for only where the plasmon lies under 5 eV.", "At 633 nm, by axis, ε is −20 + 3.7i along a, 1.1 + 9.0i along b and −3.7 + 7.4i along c. Depending on the polarisation, it reflects 93% along a, 38% along b and 51% along c, a contrast of 55 points.", "Between 0.5 and 5 eV, a small sphere of it in water absorbs with its most prominent peak at 1.94 eV, where its cross-section for each volume is 16 μm² per μm³ and ε is −4.2 + 7.3i for the polarisation that absorbs most. By 5 eV that cross-section has risen further, to 108. The sphere's plasmon needs ε₁ near −3.5 and a small ε₂.", "From 1.86 eV to 3.19 eV, ε₁ is negative for one polarisation and positive for another. But to count as hyperbolic it has to be larger in size than ε₂ in both, and no such range is 0.05 eV wide. Within that stretch it comes nearest at 2.64 eV, where ε is −7.2 + 3.2i along a, 6.0 + 11i along b and −4.1 + 11i along c."]}, "run_times": {"this_property": ["r²SCAN single point with independent-particle optics (5 atoms, 768 k-points, 384-point k-mesh for the optics, 68 bands, k·p interpolation between the k-points): 61 s on 4 vCPUs (AMD EPYC)."]}}